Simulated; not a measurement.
{"formula": "Na2MgSnBr6", "space_group": "R3", "property": "band gap", "method": {"name": "HSE06, without phonons or spin–orbit coupling, but for the values that name the coupling", "program": "dft", "known_error": "In our tests on 31 oxides and halides of Zn, Cd, Ga, In, Ge, Sn or Sb, HSE06's gap was nearly always narrower than the measured one, by 0.55 eV on average."}, "notes": ["HSE06's band edges were sought on its k-mesh, at points where the ground state's bands lie at or near their edges, and where its own levels pointed to a narrower gap. So a place that symmetry doesn't fix is usually taken from those bands, and is only rough.", "The change that spin–orbit coupling makes to the gap is from HSE06 made self-consistent with it.", "Coordinates of k are in the reciprocal axes of the conventional cell."], "structure": {"cell": {"a": 7.197, "c": 19.461}, "sites": [["Na", "3a", 0, 0, 0], ["Na", "3a", 0, 0, 0.492], ["Mg", "3a", 0, 0, 0.6886], ["Sn", "3a", 0, 0, 0.1927], ["Br", "9b", 0.0092, 0.364, 0.4265], ["Br", "9b", 0.039, 0.6713, 0.2672]], "relaxed_in": "r²SCAN+rVV10", "starting_structure": "a calculated one from the Alexandria database"}, "values": {"band_gap_eV": 3.88, "gap_type": "indirect", "valence_top_at": "near k = (0, 0.28, 1.28)", "conduction_bottom_at": "zone-boundary point k = (0.5, 0, 0.5)", "least_direct_gap_eV": 4.01, "least_direct_gap_at": "zone-boundary point k = (0, 0, 1.5)", "band_gap_with_spin_orbit_eV": 3.8, "least_direct_gap_with_spin_orbit_eV": 3.95}, "ground_state": {"method": "r²SCAN+rVV10", "program": "dft", "energy_above_hull_meV_per_atom": 46, "band_gap_eV": 3.46, "band_gap_with_spin_orbit_eV": 3.37, "magnetic_order": "none"}, "run_times": {"this_property": ["HSE06 single point with band energies, 2 runs (10 atoms): 29 s (16 k-points, bands at 3 k-points) and 35 s (25 k-points, bands at 4 k-points) on 16 vCPUs (Intel Xeon).", "HSE06+SOC single point with band energies (10 atoms, 16 k-points, bands at 3 k-points): 3.1 min on 16 vCPUs (Intel Xeon).", "Together these used 67 vCPU-minutes."]}}